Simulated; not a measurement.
{"molecule": "Rh(C5Me5)", "what": "The cross section and rate for the ionisation of (pentamethylcyclopentadienyl)rhodium by electrons, with its polarisability, in the gas", "formula": "C10H15Rh", "ligands": {"C5Me5": "pentamethylcyclopentadienyl"}, "about": "Each species is calculated as one molecule in vacuum, in its lowest form found. Molecules are chosen to fill series, and some have never been made.", "series": ["The ions of M(C5Me5), in the gas", "The ions of RhX, in the gas", "The ions of Rh(C5Me5)(C2H4)ₙ, in the gas", "The ions of Rh(C5Me5)(CO)ₙ, in the gas"], "method": {"structure": "The lowest form found of the neutral, a triplet, from starts that the learned potential OrbMol-v2 proposed. It was relaxed in ωB97X-D3(BJ), in PySCF.", "cross_section": "The binary-encounter-Bethe (BEB) model of Kim and Rudd (Phys. Rev. A 50, 3954), a formula with no fitted constant, on the binding and kinetic energies of Hartree–Fock orbitals from PySCF 2.15.1. Those are in def2-TZVP. The level with the largest share (85%) of the orbital that ωB97X-D3(BJ)'s ion lacks is moved to ωB97M-V's vertical ionisation energy, as is any that lies above that, and the others keep Hartree–Fock's energies, which are often too deep. The rates depend strongly on those levels, so they're rougher than the peak. It's the total over all the ions that a collision gives, but leaves out excitation followed by autoionisation. Orbitals of like energies are listed together. Atoms beyond Ne have that basis uncontracted, and SBKJC core potentials, after Huo and Kim (Chem. Phys. Lett. 319, 576). Ionisation from those cores is left out.", "on_G₀W₀'s_levels": "The same sum, on ωB97X-D3(BJ)'s orbitals in that basis, with their binding energies from PySCF's G₀W₀ (density-fitted, by analytic continuation), and with no level moved. Each estimates a band of the photoelectron spectrum, without spin–orbit coupling, though beyond about 20 eV a real band often breaks up into satellites. Levels that DFT puts deeper than 40 eV only keep DFT's energies, and are marked so. A level's make-up is Löwdin's, in the free atoms' orbitals. Each spin has levels of its own, which only roughly stand for the ion's multiplets.", "dipole_and_polarisability": "ωB97M-V without its VV10 term, in PySCF, with all electrons in x2c-TZVPPall and diffuse functions. The polarisability is the electronic part alone, from the dipole in small static fields."}, "checks_against_measurements": ["On 1 measured peak cross section of a transition metal's compound, BEB on Hartree–Fock's levels is off by 0.30 Å² (2.0%), but that is too few to judge. BEB on G₀W₀'s levels is off by 9.7%.", "The rates, and the cross sections away from the peak, aren't checked.", "On 23 measured first photoelectron bands of transition metals' compounds (mostly closed shells), G₀W₀ is off by a mean of 0.25 eV (2.6%) and at most 0.7 eV, which passes the limit of 5% that was set beforehand. Their deeper levels aren't checked.", "On 16 measured polarisabilities (of hydrides, halides, three metallocenes and OsO4), ωB97M-V is off by a mean of 0.31 Å³ (3.6%), which passes the limit of 6% that was set beforehand, as do its trends. It had no case like this one, so this counts as unchecked."], "doubts": ["Some of these results are doubtful; see the notes after them."], "vertical_ionisation_energy_eV": {"ωB97M-V": 5.75, "PBE0-D3(BJ)": 5.7, "r²SCAN-D4": 5.6, "B2GP-PLYP-D3(BJ)": 5.8}, "Hartree–Fock_orbitals_[binding_eV,kinetic_eV,electrons]": [[6.3, 39.1, 2, "moved to the ionisation energy"], [8.1, 35.1, 2], [9.2, 69.9, 2], [10.0, 67.1, 1], [10.7, 69.4, 3], [12.0, 61.5, 2], [12.3, 33.5, 1], [12.5, 38.6, 5], [13.5, 38.5, 2], [13.9, 28.8, 2], [14.0, 44.2, 2], [14.6, 27.1, 8], [15.3, 25.8, 4], [15.6, 30.1, 4], [16.1, 23.6, 2], [16.7, 32.8, 2], [18.5, 34.2, 4], [22.5, 40.2, 4], [25.8, 35.6, 6], [27.9, 37.1, 4], [31.4, 37.8, 2], [60.9, 64.8, 3], [64.4, 64.8, 2], [65.9, 64.6, 1], [98.6, 43.1, 1], [101.8, 42.9, 1], [305.1, 435.9, 20]], "BEB_cross_section_Å²": {"8 eV": 0.959, "10 eV": 2.18, "12 eV": 3.56, "15 eV": 6.39, "20 eV": 13.0, "30 eV": 22.2, "50 eV": 29.8, "70 eV": 31.3, "100 eV": 30.4, "200 eV": 24.1, "500 eV": 14.2, "1000 eV": 8.59}, "its_peak": {"eV": 72, "Å²": 31.3}, "BEB_rate_coefficient_for_Maxwellian_electrons_m³_per_s": {"kT = 2 eV": {"value": 2.8e-15, "with_the_methods'_highest_and_lowest_ionisation_energies": [2.7e-15, 3e-15]}, "kT = 3 eV": {"value": 1.3e-14, "with_the_methods'_highest_and_lowest_ionisation_energies": [1.2e-14, 1.3e-14]}, "kT = 5 eV": {"value": 5.6e-14, "with_the_methods'_highest_and_lowest_ionisation_energies": [5.5e-14, 5.7e-14]}, "kT = 10 eV": {"value": 2.4e-13, "with_the_methods'_highest_and_lowest_ionisation_energies": [2.4e-13, 2.4e-13]}}, "on_G₀W₀'s_levels": {"G₀W₀_levels_[binding_eV,kinetic_eV,electrons,make-up]": [[5.8, 48.7, 2, "61% C 2p, 29% Rh 4d"], [6.9, 68.5, 2, "93% Rh 4d"], [7.4, 67.9, 1, "88% Rh 4d"], [7.7, 69.8, 2, "93% Rh 4d"], [8.0, 69.3, 1, "89% Rh 4d"], [8.2, 41.6, 2, "64% C 2p, 25% Rh 4d"], [9.4, 57.2, 2, "55% Rh 4d, 37% C 2p"], [11.2, 31.2, 1, "71% C 2p, 21% H 1s"], [11.4, 39.1, 4, "80% C 2p"], [11.6, 31.1, 1, "69% C 2p, 24% H 1s"], [12.4, 40.1, 4, "82% C 2p"], [13.1, 29.7, 2, "60% C 2p, 38% H 1s"], [13.7, 27.7, 8, "61% C 2p, 36% H 1s"], [14.3, 25.7, 4, "64% C 2p, 30% H 1s"], [14.4, 31.5, 4, "65% C 2p, 25% H 1s"], [14.8, 24.5, 2, "76% C 2p"], [15.2, 32.5, 2, "72% C 2p"], [16.6, 34.2, 4, "70% C 2p"], [19.7, 41.3, 4, "41% C 2s, 34% C 2p"], [22.6, 36.5, 6, "48% C 2s, 28% H 1s"], [24.0, 37.9, 4, "60% C 2s, 22% C 2p"], [26.4, 38.5, 2, "69% C 2s, 21% C 2p"], [54.1, 65.0, 3, "99% Rh 4p", "DFT's"], [55.5, 65.1, 3, "99% Rh 4p", "DFT's"], [88.1, 43.7, 2, "98% Rh 4s", "DFT's"], [279.3, 435.5, 20, "99% C 1s", "DFT's"]], "BEB_cross_section_Å²": {"8 eV": 1.03, "10 eV": 2.98, "12 eV": 5.05, "15 eV": 9.17, "20 eV": 17.1, "30 eV": 27.8, "50 eV": 35.8, "70 eV": 37.1, "100 eV": 35.7, "200 eV": 28.0, "500 eV": 16.3, "1000 eV": 9.86}, "its_peak": {"eV": 69, "Å²": 37.1}, "BEB_rate_coefficient_for_Maxwellian_electrons_m³_per_s": {"kT = 2 eV": 3.5e-15, "kT = 3 eV": 1.7e-14, "kT = 5 eV": 7.4e-14, "kT = 10 eV": 3e-13}, "agreement": "Its first level, at 5.84 eV, is 1% above ωB97M-V's vertical ionisation energy without its spin–orbit shift. Its peak is 19% above that on Hartree–Fock's levels, and its rate at kT = 3 eV is 33% above theirs."}, "in_ωB97M-V": {"dipole_moment_D": 0.9, "mean_polarisability_Å³": 22.2}, "atoms_in_ωB97X-D3(BJ)_Å": "Rh 0.000 0.000 0.000; C -3.158 -0.901 -0.760; C -2.229 -0.134 0.137; C -1.660 -0.613 1.369; C -1.893 -1.965 1.979; C -0.937 0.473 1.976; C -0.284 0.448 3.329; C -1.059 1.622 1.119; C -0.556 3.004 1.424; C -1.857 1.247 -0.017; C -2.331 2.170 -1.103; H -3.084 -0.560 -1.803; H -4.210 -0.777 -0.445; H -2.935 -1.978 -0.745; H -1.046 -2.274 2.610; H -2.032 -2.737 1.207; H -2.796 -1.967 2.614; H 0.101 -0.553 3.572; H 0.560 1.151 3.382; H -0.999 0.730 4.122; H -1.303 3.584 1.995; H -0.336 3.565 0.504; H 0.366 2.975 2.024; H -3.286 2.653 -0.828; H -1.602 2.971 -1.299; H -2.495 1.631 -2.048", "notes_on_the_results": {"doubts": ["In the reference determinant of B2GP-PLYP-D3(BJ), Rh(C5Me5)⁺ at the neutral's structure is a mixture of spins (⟨S²⟩ is 1.09, against 0.75 for a pure doublet), which makes B2GP-PLYP-D3(BJ) less sure."]}, "run_times": ["ωB97X-D3(BJ) relaxations of a neutral species, with its vibrations, and its single points in four functionals and with spin–orbit coupling, and its ions at that structure, its Hartree–Fock orbitals and its dipole in small fields, in PySCF (26 atoms): 2,906 s on 16 vCPUs (AMD EPYC).", "ωB97X-D3(BJ) single points of a neutral and its cation, with the neutral's Hartree–Fock orbitals and G0W0 levels, in PySCF (26 atoms): 640 s on 16 vCPUs (Intel Xeon)."]}